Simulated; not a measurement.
{"formula": "TlMnCl3", "space_group": "Pnma", "property": "infrared spectrum", "method": {"name": "r²SCAN+U+rVV10 (U = 1.7 eV on Mn), from the harmonic vibrations at Γ and the Born charges, with those charges from Berry phases, and with the electronic permittivity in HSE06", "program": "dft", "known_error": "In our tests of r²SCAN on 200 measured infrared and Raman lines of 41 crystals, half of the frequencies were within 1.6% and nine in ten within 7%, soft ones worst, but no intensity was compared with a measurement; none of those tests was on a magnet."}, "notes": ["By symmetry, the optical modes are 10Ag + 5B1g + 10B2g + 5B3g, seen in Raman spectra alone; 9B1u + 4B2u + 9B3u, seen in infrared spectra alone; and 5Au, seen in neither.", "Only a few kinds of bond are examined in naming a mode's motion, so it may also stretch others.", "The lines are at their harmonic, transverse frequencies. Stability away from Γ wasn't calculated. Intensities are areas, averaged over directions and for a mole of the formula as it's written. A relative one has the largest as 100, and is null where symmetry forbids the line. Brackets give the direction of the field that is absorbed. Only the main shares of the kinetic energy are given.", "The values leave out spin–orbit coupling.", "The remaining notes are on the crystal's structure and ground state.", "In our tests on five chlorides and bromides, the gap in r²SCAN with a U was up to 1.5 eV too narrow.", "With spin–orbit coupling a gap in r²SCAN+U+rVV10 is usually too narrow, so it needn't be nearer the real one than the gap without.", "r²SCAN+U+rVV10 can choose the wrong magnetic order, or give one to a crystal that really has none."], "caution": "Some of these results are doubtful; see the notes after them.", "values": {"infrared_active_lines": 22, "strongest_line_cm-1": 177, "its_intensity_km_per_mol": 187, "total_intensity_km_per_mol": 890, "highest_polar_longitudinal_frequency_cm-1": 278, "lines": [{"frequency_cm-1": 27, "symmetry": "Ag", "relative_intensity": null, "raman_active": true, "kinetic_energy": "Tl 94%"}, {"frequency_cm-1": 28, "symmetry": "B1g", "relative_intensity": null, "raman_active": true, "kinetic_energy": "Tl 96%"}, {"frequency_cm-1": 34, "symmetry": "Au", "relative_intensity": null, "raman_active": false, "kinetic_energy": "Tl 83%"}, {"frequency_cm-1": 36, "symmetry": "B3g", "relative_intensity": null, "raman_active": true, "kinetic_energy": "Tl 100%"}, {"frequency_cm-1": 36, "symmetry": "B1u (∥ c)", "relative_intensity": 0, "raman_active": false, "kinetic_energy": "Tl 38%, Cl 35%, Mn 28%"}, {"frequency_cm-1": 40, "symmetry": "Ag", "relative_intensity": null, "raman_active": true, "kinetic_energy": "Tl 81%"}, {"frequency_cm-1": 43, "symmetry": "B3u (∥ a)", "relative_intensity": 1, "raman_active": false, "kinetic_energy": "Tl 94%"}, {"frequency_cm-1": 45, "symmetry": "B2g", "relative_intensity": null, "raman_active": true, "kinetic_energy": "Tl 90%"}, {"frequency_cm-1": 45, "symmetry": "Au", "relative_intensity": null, "raman_active": false, "kinetic_energy": "Cl 43%, Mn 40%, Tl 17%"}, {"frequency_cm-1": 46, "symmetry": "B2u (∥ b)", "relative_intensity": 5, "raman_active": false, "kinetic_energy": "Tl 41%, Cl 30%, Mn 29%"}, {"frequency_cm-1": 51, "symmetry": "B3u (∥ a)", "relative_intensity": 14, "raman_active": false, "kinetic_energy": "Tl 43%, Cl 41%, Mn 16%"}, {"frequency_cm-1": 59, "symmetry": "B2g", "relative_intensity": null, "raman_active": true, "kinetic_energy": "Tl 90%"}, {"frequency_cm-1": 61, "symmetry": "B1u (∥ c)", "relative_intensity": 4, "raman_active": false, "kinetic_energy": "Cl 44%, Tl 38%, Mn 18%"}, {"frequency_cm-1": 66, "symmetry": "B1u (∥ c)", "relative_intensity": 18, "raman_active": false, "kinetic_energy": "Tl 63%, Cl 29%"}, {"frequency_cm-1": 69, "symmetry": "B3u (∥ a)", "relative_intensity": 2, "raman_active": false, "kinetic_energy": "Cl 56%, Mn 44%"}, {"frequency_cm-1": 78, "symmetry": "B2g", "relative_intensity": null, "raman_active": true, "kinetic_energy": "Cl 49%, Mn 38%"}, {"frequency_cm-1": 79, "symmetry": "Ag", "relative_intensity": null, "raman_active": true, "kinetic_energy": "Cl 56%, Mn 25%, Tl 19%"}, {"frequency_cm-1": 80, "symmetry": "B1g", "relative_intensity": null, "raman_active": true, "kinetic_energy": "Mn 64%, Cl 36%"}, {"frequency_cm-1": 80, "symmetry": "B3g", "relative_intensity": null, "raman_active": true, "kinetic_energy": "Mn 65%, Cl 35%"}, {"frequency_cm-1": 106, "symmetry": "Ag", "relative_intensity": null, "raman_active": true, "kinetic_energy": "Cl 67%, Mn 30%"}, {"frequency_cm-1": 108, "symmetry": "B3u (∥ a)", "relative_intensity": 39, "raman_active": false, "kinetic_energy": "Cl 95%"}, {"frequency_cm-1": 109, "symmetry": "B1g", "relative_intensity": null, "raman_active": true, "kinetic_energy": "Cl 90%"}, {"frequency_cm-1": 110, "symmetry": "B2u (∥ b)", "relative_intensity": 58, "raman_active": false, "kinetic_energy": "Cl 86%"}, {"frequency_cm-1": 114, "symmetry": "B1u (∥ c)", "relative_intensity": 20, "raman_active": false, "kinetic_energy": "Cl 91%"}, {"frequency_cm-1": 115, "symmetry": "B2g", "relative_intensity": null, "raman_active": true, "kinetic_energy": "Cl 58%, Mn 39%"}, {"frequency_cm-1": 118, "symmetry": "Ag", "relative_intensity": null, "raman_active": true, "kinetic_energy": "Cl 72%, Mn 26%"}, {"frequency_cm-1": 118, "symmetry": "Au", "relative_intensity": null, "raman_active": false, "kinetic_energy": "Cl 96%"}, {"frequency_cm-1": 118, "symmetry": "B3g", "relative_intensity": null, "raman_active": true, "kinetic_energy": "Cl 95%"}, {"frequency_cm-1": 119, "symmetry": "B2g", "relative_intensity": null, "raman_active": true, "kinetic_energy": "Cl 86%"}, {"frequency_cm-1": 132, "symmetry": "B2u (∥ b)", "relative_intensity": 5, "raman_active": false, "kinetic_energy": "Cl 94%", "motion": "stretches Mn–Cl"}, {"frequency_cm-1": 132, "symmetry": "Au", "relative_intensity": null, "raman_active": false, "kinetic_energy": "Cl 92%", "motion": "stretches Mn–Cl"}, {"frequency_cm-1": 133, "symmetry": "Ag", "relative_intensity": null, "raman_active": true, "kinetic_energy": "Cl 90%"}, {"frequency_cm-1": 138, "symmetry": "B3g", "relative_intensity": null, "raman_active": true, "kinetic_energy": "Cl 100%", "motion": "stretches Mn–Cl"}, {"frequency_cm-1": 139, "symmetry": "B1g", "relative_intensity": null, "raman_active": true, "kinetic_energy": "Cl 99%", "motion": "stretches Mn–Cl"}, {"frequency_cm-1": 143, "symmetry": "B3u (∥ a)", "relative_intensity": 30, "raman_active": false, "kinetic_energy": "Cl 81%, Mn 17%"}, {"frequency_cm-1": 157, "symmetry": "B1u (∥ c)", "relative_intensity": 1, "raman_active": false, "kinetic_energy": "Cl 74%, Mn 25%"}, {"frequency_cm-1": 159, "symmetry": "B2g", "relative_intensity": null, "raman_active": true, "kinetic_energy": "Cl 88%"}, {"frequency_cm-1": 166, "symmetry": "B3u (∥ a)", "relative_intensity": 7, "raman_active": false, "kinetic_energy": "Cl 94%", "motion": "stretches Mn–Cl"}, {"frequency_cm-1": 176, "symmetry": "Au", "relative_intensity": null, "raman_active": false, "kinetic_energy": "Cl 60%, Mn 40%", "motion": "stretches Mn–Cl"}, {"frequency_cm-1": 177, "symmetry": "B2u (∥ b)", "relative_intensity": 100, "raman_active": false, "kinetic_energy": "Cl 61%, Mn 39%", "motion": "stretches Mn–Cl"}, {"frequency_cm-1": 179, "symmetry": "Ag", "relative_intensity": null, "raman_active": true, "kinetic_energy": "Cl 89%"}, {"frequency_cm-1": 184, "symmetry": "B1u (∥ c)", "relative_intensity": 3, "raman_active": false, "kinetic_energy": "Cl 98%"}, {"frequency_cm-1": 189, "symmetry": "B2g", "relative_intensity": null, "raman_active": true, "kinetic_energy": "Cl 92%"}, {"frequency_cm-1": 192, "symmetry": "B1g", "relative_intensity": null, "raman_active": true, "kinetic_energy": "Cl 70%, Mn 30%", "motion": "stretches Mn–Cl"}, {"frequency_cm-1": 192, "symmetry": "B3g", "relative_intensity": null, "raman_active": true, "kinetic_energy": "Cl 70%, Mn 30%", "motion": "stretches Mn–Cl"}, {"frequency_cm-1": 205, "symmetry": "B3u (∥ a)", "relative_intensity": 66, "raman_active": false, "kinetic_energy": "Cl 56%, Mn 44%", "motion": "stretches Mn–Cl"}, {"frequency_cm-1": 214, "symmetry": "B1u (∥ c)", "relative_intensity": 6, "raman_active": false, "kinetic_energy": "Cl 53%, Mn 47%", "motion": "stretches Mn–Cl"}, {"frequency_cm-1": 216, "symmetry": "Ag", "relative_intensity": null, "raman_active": true, "kinetic_energy": "Cl 68%, Mn 32%", "motion": "stretches Mn–Cl"}, {"frequency_cm-1": 220, "symmetry": "B2g", "relative_intensity": null, "raman_active": true, "kinetic_energy": "Cl 84%, Mn 15%", "motion": "stretches Mn–Cl"}, {"frequency_cm-1": 225, "symmetry": "B1u (∥ c)", "relative_intensity": 58, "raman_active": false, "kinetic_energy": "Cl 72%, Mn 28%", "motion": "stretches Mn–Cl"}, {"frequency_cm-1": 228, "symmetry": "Ag", "relative_intensity": null, "raman_active": true, "kinetic_energy": "Cl 79%, Mn 20%", "motion": "stretches Mn–Cl"}, {"frequency_cm-1": 230, "symmetry": "B2g", "relative_intensity": null, "raman_active": true, "kinetic_energy": "Cl 72%, Mn 28%", "motion": "stretches Mn–Cl"}, {"frequency_cm-1": 234, "symmetry": "B3u (∥ a)", "relative_intensity": 2, "raman_active": false, "kinetic_energy": "Cl 99%", "motion": "stretches Mn–Cl"}, {"frequency_cm-1": 238, "symmetry": "B1u (∥ c)", "relative_intensity": 38, "raman_active": false, "kinetic_energy": "Cl 76%, Mn 24%", "motion": "stretches Mn–Cl"}, {"frequency_cm-1": 256, "symmetry": "Ag", "relative_intensity": null, "raman_active": true, "kinetic_energy": "Cl 64%, Mn 36%", "motion": "stretches Mn–Cl"}, {"frequency_cm-1": 265, "symmetry": "B2g", "relative_intensity": null, "raman_active": true, "kinetic_energy": "Cl 60%, Mn 39%", "motion": "stretches Mn–Cl"}, {"frequency_cm-1": 271, "symmetry": "B3u (∥ a)", "relative_intensity": 0, "raman_active": false, "kinetic_energy": "Mn 53%, Cl 47%", "motion": "stretches Mn–Cl"}]}, "structure": {"cell": {"a": 8.848, "b": 3.807, "c": 14.618}, "sites": [["Tl", "4c", 0.0643, 0.25, 0.1752], ["Mn", "4c", 0.3367, 0.25, 0.9439], ["Cl", "4c", 0.2196, 0.25, 0.7925], ["Cl", "4c", 0.3264, 0.25, 0.5022], ["Cl", "4c", 0.4758, 0.25, 0.1002]], "relaxed_in": "r²SCAN+U+rVV10 (U = 1.7 eV on Mn)", "starting_structure": "a calculated one from the Materials Project"}, "ground_state": {"method": "r²SCAN+U+rVV10", "program": "dft", "energy_above_hull_meV_per_atom": 0, "magnetic_order": "antiferromagnetic", "kind_of_order_is_decided_in_this_method": false}, "notes_on_the_results": {"notes": ["Those differ slightly, which adds to the error of any difference between the runs, and can by itself fail a check.", "The field's k-mesh was a little too coarse. So HSE06's response is corrected by half of the change that PBEsol+U shows from that mesh to a converged one, since HSE06's electronic permittivity changed by about that share in our tests. Uncorrected, the mean electronic permittivity is 3.77. In our tests HSE06's electronic permittivity was 5% below the measured one in MnO, and 7 to 25% below PBEsol+U's in four oxides.", "The Born charges, as means over directions and each element's atoms, are 1.96 for Tl, 2.37 for Mn and −1.44 for Cl. A line's dipole needn't follow from the mean Born charges, since their principal values run from −1.93 to −1.06 for Cl.", "The remaining notes are on the crystal's structure and ground state.", "The magnetic order is undecided, since the lowest states are too close to rank with confidence.", "The gap depends on the order: in r²SCAN+U+rVV10 and on the same k-points, another state, with a net moment of 5.0 μB per formula unit, has a gap that is 0.15 eV narrower."]}, "run_times": {"this_property": ["r²SCAN+U+rVV10 finite-difference Γ-point phonons with their ground state (20 atoms, 20 k-points, spin-polarised): 4.8 min on 16 vCPUs (AMD EPYC).", "r²SCAN+U+rVV10 single point with Berry-phase polarisation, 21 runs (20 atoms, 36 k-points, spin-polarised): 13 to 26 s each on 16 vCPUs (AMD EPYC), summing to 6.5 min.", "HSE06 single point (20 atoms, 6 k-points, spin-polarised): 23 s on 16 vCPUs (AMD EPYC).", "HSE06 DFPT permittivity and Born charges with their ground state (20 atoms, 6 k-points, spin-polarised): 17 min on 32 vCPUs (AMD EPYC).", "PBEsol+U single point (20 atoms, 20 k-points, spin-polarised): 17 s on 4 vCPUs (AMD EPYC).", "PBEsol+U single point (20 atoms, 84 k-points, spin-polarised): 15 s on 16 vCPUs (AMD EPYC).", "PBEsol+U single point with band energies, 4 runs (20 atoms, 84 k-points, spin-polarised): from 18 s (bands at 27 k-points) to 37 s (bands at 120 k-points) on 16 vCPUs (AMD EPYC), summing to 1.7 min.", "PBEsol+U DFPT permittivity and Born charges with their ground state (20 atoms, 6 k-points, spin-polarised): 69 s on 16 vCPUs (AMD EPYC).", "PBEsol+U DFPT permittivity and Born charges with their ground state (20 atoms, 20 k-points, further k-points of its own for the field's response, spin-polarised): 60 s on 16 vCPUs (AMD EPYC).", "Together these used 13 vCPU-hours."]}}